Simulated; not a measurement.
{"formula": "Rb2TeSe2", "space_group": "Cmc2_1", "property": "Raman spectrum", "method": {"name": "harmonic modes at Γ, from force constants by displacements in r²SCAN+rVV10, and Born charges and Raman tensors by perturbation theory in r²SCAN, with Placzek's formula for a powder's areas at 532 nm and 300 K, off resonance", "program": "The DFT code, with our own scripts for the modes, their symmetries and their areas", "known_error": "In our tests on 40 insulators, half of 110 measured Raman lines were met within 1.4%, and nine in ten within 7%; the line of largest area was the one that is measured strongest in 8 of 10 crystals (whose spectra we took from memory), and no efficiency was set against a measured one."}, "notes": ["Strongest means of largest area. Widths aren't calculated, and a narrow line may stand taller.", "Only a few kinds of bond are examined in naming a mode's motion, so it may also stretch others.", "Polar modes are given at their transverse frequencies, with only the Raman area that is scattered within about 15 cm⁻¹ of those. Their longitudinal and oblique waves scatter at other frequencies, and are left out of the lines, the total and the shares.", "The values leave out spin–orbit coupling.", "The remaining notes are on the crystal's structure and ground state.", "Without spin–orbit coupling, a narrow gap in r²SCAN+rVV10 of a compound of Sb, Te, Hg or Tl can be too wide as well as too narrow."], "caution": "Some of these results are doubtful; see the notes after them.", "structure": {"cell": {"a": 7.917, "b": 10.927, "c": 7.972}, "sites": [["Rb", "4a", 0, 0.0767, 0], ["Rb", "4a", 0, 0.3996, 0.2], ["Te", "4a", 0, 0.279, 0.6419], ["Se", "8b", 0.2544, 0.1609, 0.3386]], "relaxed_in": "r²SCAN+rVV10", "starting_structure": "a calculated one from the Materials Cloud three-dimensional crystals database, as copied in the data set Massive Atomic Diversity"}, "values": {"lines_allowed_by_symmetry": 27, "strongest_line_cm-1": 195, "strongest_line_percent_of_area": 34, "strongest_line_efficiency_1e-9_per_cm_per_sr": 53000, "total_efficiency_1e-9_per_cm_per_sr": 160000, "lines": [{"frequency_cm-1": 44, "symmetry": "B1", "area_percent_of_strongest": null, "kinetic_energy_and_motion": "Se 47%, Rb 44%"}, {"frequency_cm-1": 49, "symmetry": "A2", "area_percent_of_strongest": null, "kinetic_energy_and_motion": "Rb 70%, Se 21%"}, {"frequency_cm-1": 50, "symmetry": "A1", "area_percent_of_strongest": 69, "kinetic_energy_and_motion": "Se 45%, Rb 31%, Te 24%; shifts TeSe₂ groups"}, {"frequency_cm-1": 53, "symmetry": "B1", "area_percent_of_strongest": 2, "kinetic_energy_and_motion": "Rb 42%, Se 36%, Te 23%"}, {"frequency_cm-1": 55, "symmetry": "B2", "area_percent_of_strongest": 2, "kinetic_energy_and_motion": "Te 49%, Rb 36%"}, {"frequency_cm-1": 56, "symmetry": "A2", "area_percent_of_strongest": "<1", "kinetic_energy_and_motion": "Rb 59%, Se 23%, Te 19%"}, {"frequency_cm-1": 60, "symmetry": "A2", "area_percent_of_strongest": "<1", "kinetic_energy_and_motion": "Se 35%, Te 33%, Rb 32%"}, {"frequency_cm-1": 67, "symmetry": "A1", "area_percent_of_strongest": 2, "kinetic_energy_and_motion": "Rb 89%"}, {"frequency_cm-1": 75, "symmetry": "A1", "area_percent_of_strongest": 1, "kinetic_energy_and_motion": "Rb 97%"}, {"frequency_cm-1": 76, "symmetry": "B2", "area_percent_of_strongest": "<1", "kinetic_energy_and_motion": "Rb 80%, Se 18%"}, {"frequency_cm-1": 78, "symmetry": "B2", "area_percent_of_strongest": "<1", "kinetic_energy_and_motion": "Rb 88%"}, {"frequency_cm-1": 80, "symmetry": "A1", "area_percent_of_strongest": "<1", "kinetic_energy_and_motion": "Se 45%, Rb 33%, Te 23%"}, {"frequency_cm-1": 81, "symmetry": "A2", "area_percent_of_strongest": "<1", "kinetic_energy_and_motion": "Se 80%, Rb 19%; turns TeSe₂ groups"}, {"frequency_cm-1": 84, "symmetry": "B1", "area_percent_of_strongest": 12, "kinetic_energy_and_motion": "Se 53%, Rb 46%"}, {"frequency_cm-1": 88, "symmetry": "A1", "area_percent_of_strongest": "<1", "kinetic_energy_and_motion": "Te 54%, Rb 28%, Se 18%"}, {"frequency_cm-1": 91, "symmetry": "A2", "area_percent_of_strongest": "<1", "kinetic_energy_and_motion": "Se 79%, Rb 21%; turns TeSe₂ groups"}, {"frequency_cm-1": 91, "symmetry": "B2", "area_percent_of_strongest": "<1", "kinetic_energy_and_motion": "Rb 50%, Se 32%, Te 17%"}, {"frequency_cm-1": 100, "symmetry": "B1", "area_percent_of_strongest": "<1", "kinetic_energy_and_motion": "Se 70%, Rb 30%; turns TeSe₂ groups"}, {"frequency_cm-1": 104, "symmetry": "B2", "area_percent_of_strongest": 2, "kinetic_energy_and_motion": "Rb 68%, Se 26%"}, {"frequency_cm-1": 105, "symmetry": "A1", "area_percent_of_strongest": 6, "kinetic_energy_and_motion": "Rb 48%, Te 27%, Se 24%"}, {"frequency_cm-1": 116, "symmetry": "B2", "area_percent_of_strongest": "<1", "kinetic_energy_and_motion": "Te 49%, Se 44%; turns TeSe₂ groups"}, {"frequency_cm-1": 119, "symmetry": "A1", "area_percent_of_strongest": 3, "kinetic_energy_and_motion": "Se 60%, Rb 37%"}, {"frequency_cm-1": 127, "symmetry": "B2", "area_percent_of_strongest": "<1", "kinetic_energy_and_motion": "Se 54%, Rb 33%"}, {"frequency_cm-1": 184, "symmetry": "B1", "area_percent_of_strongest": 87, "kinetic_energy_and_motion": "Se 60%, Te 40%; stretches Te–Se antisymmetrically"}, {"frequency_cm-1": 195, "symmetry": "A1", "area_percent_of_strongest": 100, "kinetic_energy_and_motion": "Se 68%, Te 32%; stretches Te–Se symmetrically"}, {"frequency_cm-1": 205, "symmetry": "A2", "area_percent_of_strongest": "<1", "kinetic_energy_and_motion": "Se 62%, Te 38%; stretches Te–Se antisymmetrically"}, {"frequency_cm-1": 216, "symmetry": "B2", "area_percent_of_strongest": 4, "kinetic_energy_and_motion": "Se 68%, Te 32%; stretches Te–Se symmetrically"}], "optical_modes_by_where_symmetry_allows_them": {"Raman": "6A2", "Raman and infrared": "8A1 + 5B1 + 8B2"}, "mean_electronic_permittivity": 6.4}, "ground_state": {"method": "r²SCAN+rVV10", "program": "dft", "energy_above_hull_meV_per_atom": 0, "magnetic_order": "none"}, "notes_on_the_results": {"notes": ["Its lines under 50 cm⁻¹ aren't counted among the strongest, in the shares or in the efficiencies. They lie close to the laser's own line, and their areas go nearly as the inverse square of an unsure frequency. As calculated, and in percent of the strongest line above 50 cm⁻¹, those areas are 26 at 44 and under 1 at 49 cm⁻¹.", "The line at 184 cm⁻¹ is 87% as strong as the strongest, so a small error could make them change places.", "In the vibration at 195 cm⁻¹, with the largest move of an atom taken as 0.1 Å, the first-order changes of length include +0.15 Å for Te–Se (2.58 Å long) and −0.09 to +0.05 Å for Rb–Se (3.48 to 3.70 Å long, and changing most at 3.53).", "For the three strongest lines above 50 cm⁻¹, the sites with at least 15% of the kinetic energy are: Se (68%) and Te (32%) in the A1 line at 195 cm⁻¹; Se (60%) and Te (40%) in the B1 line at 184 cm⁻¹; Se (45%), Te (24%) and Rb2 (20%) in the A1 line at 50 cm⁻¹. An element's sites are numbered in the structure's order.", "With a least direct gap of only 1.10 eV in r²SCAN+rVV10, the Raman strengths are rough, and in our test a gap of 1.2 eV gave ZnO the wrong strongest line. They grow fast as a gap narrows, so any error in the gap shows in them, and a laser of 2.33 eV that is near the real gap, or above it, gives other strengths, by resonance.", "A separate calculation of its harmonic spectrum, by frozen waves, found no imaginary mode at its own wavevectors."]}, "run_times": {"this_property": ["r²SCAN+rVV10 finite-difference Γ-point phonons with their ground state (10 atoms, 60 k-points): 72 s on 16 vCPUs (AMD EPYC).", "r²SCAN DFPT permittivity and Born charges with their ground state (10 atoms, 60 k-points, 240-point k-mesh for the density and further k-points of its own for the field's response): 60 s on 16 vCPUs (AMD EPYC).", "r²SCAN DFPT Raman tensors and χ⁽²⁾ with their ground state (10 atoms, 48 k-points, 6×6×6 k-mesh for the density and further k-points of its own for the field's response): 17 min on 16 vCPUs (Intel Xeon).", "Together these used 5.1 vCPU-hours."]}}